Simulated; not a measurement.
{"formula": "Ba2Pt3InSn4", "space_group": "P-4m2", "property": "optical response and colour of a metal", "method": {"name": "r²SCAN", "program": "dft", "known_error": "In our tests on 21 metals, its reflectance near 633 nm missed the measured one by 4 percentage points in the median, but by 19 to 28 in copper, TiN and AuAl₂, and in an earlier test by 38 in VN."}, "notes": ["The spectrum is that of independent particles, without local fields or spin–orbit coupling. The free electrons' damping isn't calculated, but taken as 0.1 eV. The transitions between bands are smeared by 0.1 eV, and their lifetimes, which would smooth peaks and dips, are left out.", "A reflectance is a flat surface's at normal incidence, and the colour is that of its mirror reflection in daylight. They and ε are means over polarisations. The film is free-standing and has that mean ε, and the sunlight is AM1.5G. The sphere is far smaller than the wavelength, and a value for a range is a mean over photon energy.", "The lowest plasmon is taken as the first energy at which ε₁ rises through zero with an ε₂ under 2, or under 5 if that zero is sharp. The strongest peak of energy loss can lie far higher. Over 8 eV ε₁ often grazes zero, so the plasmon can be many eV wide, and another zero could have counted. Its energy hasn't been tested against measurement."], "values": {"unscreened_plasma_energy_of_free_electrons_eV": 4.48, "least_unscreened_plasma_energy_over_polarisations_eV": 3.22, "polarisation_of_plasmon_and_onset": "across c", "lowest_plasmon_eV": 11.72, "interband_onset_eV": null, "reflectance_percent": {"450 nm": 43, "550 nm": 53, "633 nm": 59, "650 nm": 58}, "permittivity_at_633_nm": {"ε1": -6.1, "ε2": 17}, "interband_ε2": {"0.5 eV": 51, "0.75 eV": 33, "1 eV": 24, "1.25 eV": 24, "1.5 eV": 20, "2 eV": 16, "3 eV": 8.4, "5 eV": 7.0}, "plasmonic_quality_−ε1/ε2_at_633_nm": 0.35, "colour_CIELAB": {"L*": 78, "a*": 2, "b*": 11, "C*": 12}, "sunlight_absorbed_by_an_opaque_piece_percent": 42, "daylight_through_a_10_nm_film_percent": 35, "width_of_hyperbolic_range_eV": 0.0, "absorption_of_a_small_sphere_in_water_um2_per_um3": {"400 to 700 nm": 23, "700 to 1350 nm": 6.6}, "mean_interband_ε2_from_800_to_2500_nm": 29}, "structure": {"cell": {"a": 4.763, "c": 11.148}, "sites": [["Ba", "2g", 0, 0.5, 0.2519], ["Pt", "1a", 0, 0, 0], ["Pt", "2g", 0, 0.5, 0.6165], ["In", "1b", 0.5, 0.5, 0], ["Sn", "1c", 0.5, 0.5, 0.5], ["Sn", "1d", 0, 0, 0.5], ["Sn", "2g", 0, 0.5, 0.8579]], "relaxed_in": "r²SCAN", "starting_structure": "a calculated one from the Alexandria database"}, "ground_state": {"method": "r²SCAN", "program": "dft", "energy_above_hull_meV_per_atom": 27, "magnetic_order": "none"}, "notes_on_the_results": {"notes": ["The free electrons' plasma energy is 4.48 eV (5.0 across c and 3.2 along c). The plasmon is given for light polarised across c, where the crystal conducts best. That polarisation's ε₁ first rises through zero at 3.03 eV, but with an ε₂ of 8.2 that is too damped to count as a plasmon. The lowest zero that is sharp, or has little loss, is the plasmon at 11.72 eV.", "For light polarised across c, the ε₂ of the transitions between bands is already over 1 at 0.3 eV, the lowest energy that is looked at, so no onset is given. A clear window, in which it stays under 1 just above the plasmon, is looked for only where the plasmon lies under 5 eV.", "At 633 nm, depending on the polarisation, it reflects 61% across c and 54% along c, a contrast of 7 points.", "The absorption of a small sphere of it in water has no strong, clear peak between 0.5 and 5 eV, but rises to 62 μm² per μm³ by 5 eV. The sphere's plasmon needs ε₁ near −3.5 and a small ε₂.", "From 3.21 eV to 3.85 eV, ε₁ is negative for one polarisation and positive for another, and that is the widest of several such stretches. But to count as hyperbolic it has to be larger in size than ε₂ in both, and no such range is 0.05 eV wide. Within that stretch it comes nearest at 3.44 eV, where ε is −0.56 + 8.4i across c and 2.6 + 11i along c."]}, "run_times": {"this_property": ["r²SCAN single point with independent-particle optics (10 atoms, 256 k-points, 128-point k-mesh for the optics, 169 bands, k·p interpolation between the k-points): 2.4 min on 4 vCPUs (AMD EPYC)."]}}